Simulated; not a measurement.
{"formula": "CaLaAuTe3", "space_group": "C2/m", "property": "electric field gradients and quadrupole couplings", "method": {"name": "r²SCAN+rVV10", "program": "dft", "known_error": "These runs use's own PAW data, which differ from the ground state's."}, "notes": ["The gradients are for atoms at rest. Vzz is the tensor's principal value of largest size. A coupling is the size of eQVzz/h, for the isotope's tabulated quadrupole moment Q (Stone, IAEA, INDC(NDS)-0833, 2021). A site's number counts its element's sites in the structure's order.", "Spin–orbit coupling is left out, which can move the gradients at and beside Au and Te. In our tests it moved some heavy elements' by next to nothing, and Bi's in Bi₂Se₃ by over half.", "The remaining notes are on the crystal's structure and ground state.", "The ground state's two gaps alone don't show whether spin–orbit coupling has inverted the bands.", "Without spin–orbit coupling, a narrow gap in r²SCAN+rVV10 of a compound of Sb, Te, Hg or Tl can be too wide as well as too narrow."], "caution": "Some of these results are doubtful; see the notes after them.", "structure": {"cell": {"a": 20.65, "b": 4.329, "c": 8.707, "beta": 102.58}, "sites": [["Ca", "4i", 0.1141, 0, 0.5655], ["La", "4i", 0.1607, 0, 0.0903], ["Au", "4i", 0.4476, 0, 0.7852], ["Te", "2a", 0, 0, 0], ["Te", "2d", 0, 0.5, 0.5], ["Te", "4i", 0.3189, 0, 0.6322], ["Te", "4i", 0.3246, 0, 0.1679]], "relaxed_in": "r²SCAN+rVV10", "starting_structure": "a calculated one from the Open Quantum Materials Database"}, "values": {"sites": {"Ca": {"Vzz_1e21_V_per_m2": -1.56, "asymmetry": 0.52, "isotope": "43Ca", "quadrupole_coupling_size_MHz": 1.54, "highest_NQR_line_MHz": 0.321}, "La": {"Vzz_1e21_V_per_m2": 2.31, "asymmetry": 0.37, "isotope": "139La", "quadrupole_coupling_size_MHz": 11.5, "highest_NQR_line_MHz": 2.44}, "Au": {"Vzz_1e21_V_per_m2": 9.45, "asymmetry": 0.89, "Vzz_axis": "along b", "isotope": "197Au", "quadrupole_coupling_size_MHz": 125, "highest_NQR_line_MHz": 70.2}, "Te1": {"Vzz_1e21_V_per_m2": -38.9, "asymmetry": 0.08}, "Te2": {"Vzz_1e21_V_per_m2": 34.8, "asymmetry": 0.13}, "Te3": {"Vzz_1e21_V_per_m2": 38.1, "asymmetry": 0.08}, "Te4": {"Vzz_1e21_V_per_m2": -2.36, "asymmetry": 0.9}}}, "ground_state": {"method": "r²SCAN+rVV10", "program": "dft", "energy_above_hull_meV_per_atom": 133, "magnetic_order": "none"}, "notes_on_the_results": {"notes": ["By Löwdin's projections in the DFT code, Au's d orbitals hold 9.76 electrons, and dxy + dx²−y² − (dxz + dyz)/2 − dz² is −0.01, with z along the axis of Vzz. These counts move charge from anions to cations, so they compare only between sites with like neighbours, and to about 0.03 electron. A positive imbalance makes Vzz more positive, but uneven p orbitals, which aren't counted, often outweigh it.", "The gradient at Au is less sure than the known error says. Those of linear gold(I) were 11 to 38% too small, and those of square-planar gold(III) up to 1.9 mm/s off, most of all where the measured one is near zero.", "Where the asymmetry is near 1, Vzz's sign and axis say little."]}, "run_times": {"this_property": ["r²SCAN+rVV10 single point with electric field gradients (12 atoms, 120 k-points): 82 s on 4 vCPUs (Intel Xeon).", "r²SCAN+rVV10 single point (12 atoms, 120 k-points): 24 s on 16 vCPUs (Intel Xeon).", "Together these used 12 vCPU-minutes."]}}